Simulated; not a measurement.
{"formula": "CsAuSe2S", "space_group": "C2/c", "property": "orbital make-up of the electronic states", "method": {"name": "r²SCAN+rVV10, with Löwdin's projections of the states", "program": "our DFT code", "known_error": "In our tests on 61 crystals, our DFT code and VASP agreed within 0.05 eV on a centre and 1 point on a share nine times in ten, but another choice of orbitals often changes a share by 10 to 60% of itself, and typically moves a centre by 0.1 eV, or by 0.3 for an early metal's d and 0.7 for a metal's p."}, "notes": ["Our DFT code projects the states on free atoms' orbitals, made orthogonal by Löwdin's method, and our own script averages over energy, so counts and shares are approximate.", "A shell's centre is the mean energy of the middle 80% of its filled states, over all its element's atoms, and its marks are the means around their 10% and 90% points. Its count includes its share of the bonds, so a formally empty shell has one too.", "Energies are from the valence-band top, and states are counted down to −12 eV, or −17 for Cs 5p, Se 4p and S 3p. A shell may have gaps between its marks, so its centre is a mean and needn't be a level. Weight in a distant band can pull a mark far out, and the centre too.", "The shares of the highest filled and the lowest empty state are means over any states that are degenerate with them. Those within 0.3 eV can differ, since a flatter band nearby can outweigh that state.", "The rest of the states lies in shells that aren't named, such as most elements' outer s, or in no orbital, as between the atoms. Most metals' empty p shells aren't projected on, so their neighbours' counts and shares take in part of that weight.", "The empty d shell of Cs isn't projected on, so the other atoms' shares take in part of that weight.", "These states are calculated without spin–orbit coupling, which would split Au 5d, Cs 5p and Se 4p.", "The remaining notes are on the crystal's structure and ground state.", "The gap in r²SCAN+rVV10 is typically 20 to 30% too narrow, by our tests."], "structure": {"cell": {"a": 6.369, "b": 13.63, "c": 7.556, "beta": 113.27}, "sites": [["Cs", "4e", 0, 0.1563, 0.25], ["Au", "4e", 0, 0.4265, 0.25], ["Se", "8f", 0.2219, 0.412, 0.0553], ["S", "4e", 0, 0.8114, 0.25]], "relaxed_in": "r²SCAN+rVV10", "starting_structure": "a calculated one, made by putting other elements into a structure from the Materials Project or the Crystallography Open Database and relaxing it with the learned potential PET-OMat"}, "values": {"filled_shells": {"Cs 5p": {"electrons_per_atom": 6.0, "centre_eV": -8.26, "lower_mark_eV": -8.4, "upper_mark_eV": -8.0}, "Au 5d": {"electrons_per_atom": 9.6, "centre_eV": -3.35, "lower_mark_eV": -4.9, "upper_mark_eV": -2.0}, "Se 4p": {"electrons_per_atom": 4.4, "centre_eV": -2.71, "lower_mark_eV": -6.3, "upper_mark_eV": -0.5}, "S 3p": {"electrons_per_atom": 4.3, "centre_eV": -3.25, "lower_mark_eV": -7.6, "upper_mark_eV": -0.6}}, "shares_within_0.3_eV_of_the_valence_band_top_percent": {"Se 4p": 54, "S 3p": 26, "Au 5d": 9, "the rest": 11}, "shares_within_0.3_eV_of_the_conduction_band_bottom_percent": {"Se 4p": 41, "S 3p": 32, "Au 5d": 4, "the rest": 23}, "shares_of_the_highest_filled_state_percent": {"Se 4p": 57, "S 3p": 21, "Au 5d": 11, "the rest": 11}, "shares_of_the_lowest_empty_state_percent": {"Se 4p": 37, "S 3p": 27, "Au 5d": 7, "the rest": 29}}, "ground_state": {"method": "r²SCAN+rVV10", "program": "our DFT code", "energy_above_hull_meV_per_atom": 30, "magnetic_order": "none"}, "notes_on_the_results": {"notes": ["The highest energy at which Cs 5p holds most of the states is −8.11 eV, and the next band begins 1.90 eV above that."]}, "run_times": {"this_property": ["Our DFT code, r²SCAN+rVV10 single point with density of states (10 atoms, 100 k-points, 968-point k-mesh for the density of states): 23 s on 16 vCPUs (AMD EPYC)."]}}